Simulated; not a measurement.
{"formula": "Tl2BaCaI6", "space_group": "R3", "property": "electric field gradients and quadrupole couplings", "method": {"name": "r²SCAN+rVV10", "program": "dft", "known_error": "In our tests on 74 crystals, 83 quadrupole couplings of various elements lay typically 10% from the measured ones, and within 25% four times in five, though small ones can be far off."}, "notes": ["The gradients are for atoms at rest. Vzz is the tensor's principal value of largest size. A coupling is the size of eQVzz/h, for the isotope's tabulated quadrupole moment Q (Stone, IAEA, INDC(NDS)-0833, 2021). A site's number counts its element's sites in the structure's order.", "Spin–orbit coupling is left out, which can move the gradients at and beside Tl and I. In our tests it moved some heavy elements' by next to nothing, and Bi's in Bi₂Se₃ by over half.", "We haven't compared a gradient at Tl1 and Tl2 with measurement, so the known error doesn't cover it.", "The remaining notes are on the crystal's structure and ground state.", "Without spin–orbit coupling, the gap in r²SCAN+rVV10 of a halide of Tl or Pb is typically about 10% too narrow.", "With spin–orbit coupling a gap in r²SCAN+rVV10 is usually too narrow, so it needn't be nearer the real one than the gap without."], "values": {"sites": {"Tl1": {"Vzz_1e21_V_per_m2": 3.58, "asymmetry": 0.0}, "Tl2": {"Vzz_1e21_V_per_m2": 2.57, "asymmetry": 0.0}, "Ba": {"Vzz_1e21_V_per_m2": 2.63, "asymmetry": 0.0, "isotope": "137Ba", "quadrupole_coupling_size_MHz": 15.0, "highest_NQR_line_MHz": 7.5}, "Ca": {"Vzz_1e21_V_per_m2": 0.116, "asymmetry": 0.0, "isotope": "43Ca", "quadrupole_coupling_size_MHz": 0.114, "highest_NQR_line_MHz": 0.024}, "I1": {"Vzz_1e21_V_per_m2": -9.44, "asymmetry": 0.79, "Vzz_axis": "at 88° to its shortest bond (to Ca)", "isotope": "127I", "quadrupole_coupling_size_MHz": 157, "highest_NQR_line_MHz": 43.0}, "I2": {"Vzz_1e21_V_per_m2": -8.21, "asymmetry": 0.33, "Vzz_axis": "at 75° to its shortest bond (to Ca)", "isotope": "127I", "quadrupole_coupling_size_MHz": 137, "highest_NQR_line_MHz": 40.2}}}, "structure": {"cell": {"a": 8.607, "c": 21.768}, "sites": [["Tl", "3a", 0, 0, 0], ["Tl", "3a", 0, 0, 0.492], ["Ba", "3a", 0, 0, 0.2023], ["Ca", "3a", 0, 0, 0.6971], ["I", "9b", 0.004, 0.3832, 0.4382], ["I", "9b", 0.0554, 0.682, 0.274]], "relaxed_in": "r²SCAN+rVV10", "starting_structure": "a calculated one from the Alexandria database"}, "ground_state": {"method": "r²SCAN+rVV10", "program": "dft", "energy_above_hull_meV_per_atom": 73, "magnetic_order": "none"}, "notes_on_the_results": {"notes": ["By Löwdin's projections, I1's p orbital along the axis of Vzz holds 1.85 electrons, and the two across it 1.77 each on average; I2's p orbital along the axis of Vzz holds 1.84 electrons, and the two across it 1.76 each on average. These counts move charge from anions to cations, so they compare only between sites with like neighbours, and to about 0.03 electron. In our tests an imbalance of under 0.2 electron followed the gradient poorly."]}, "run_times": {"this_property": ["r²SCAN+rVV10 single point with electric field gradients (10 atoms, 98 k-points): 69 s on 4 vCPUs (Intel Xeon).", "r²SCAN+rVV10 single point (10 atoms, 98 k-points): 89 s on 4 vCPUs (Intel Xeon).", "Together these used 11 vCPU-minutes."]}}